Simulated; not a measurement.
{"formula": "K2CoSi3O8", "space_group": "P1", "property": "band gap", "method": {"name": "HSE06, without phonons or spin–orbit coupling", "program": "dft", "known_error": "In our tests on 44 magnetic insulators of 3d metals, HSE06 missed the measured gap, mostly an edge of absorption, by 0.7 eV on average, and was usually too wide."}, "notes": ["The least direct gap is taken within one spin.", "Excitations within a partly filled d shell can absorb light far below this gap.", "Coordinates of k are in the reciprocal axes of the conventional cell.", "The remaining notes are on the crystal's structure and ground state.", "r²SCAN+U can choose the wrong magnetic order, or give one to a crystal that really has none."], "caution": "The crystal's structure or ground state is in some doubt; see the notes after the results.", "structure": {"cell": {"a": 5.155, "b": 6.748, "c": 6.775, "alpha": 85.47, "beta": 68.78, "gamma": 67.56}, "sites": [["K", "1a", 0, 0, 0], ["K", "1a", 0.4545, 0.5968, 0.3903], ["Co", "1a", 0.1616, 0.1803, 0.4252], ["Si", "1a", 0.3355, 0.3929, 0.9527], ["Si", "1a", 0.6629, 0.0104, 0.6046], ["Si", "1a", 0.8017, 0.5908, 0.8022], ["O", "1a", 0.3784, 0.2592, 0.1483], ["O", "1a", 0.404, 0.964, 0.5645], ["O", "1a", 0.4626, 0.5879, 0.9301], ["O", "1a", 0.5246, 0.2495, 0.7292], ["O", "1a", 0.7638, 0.8422, 0.7814], ["O", "1a", 0.9437, 0.005, 0.3981], ["O", "1a", 0.967, 0.4646, 0.5771], ["O", "1a", 0.9807, 0.5035, 0.9713]], "relaxed_in": "r²SCAN+U (U = 2.3 eV on Co)", "starting_structure": "a guess, made by putting other elements into another crystal's structure, and relaxing or resizing it with learned potentials"}, "values": {"band_gap_eV": 4.37, "gap_type": "between opposite spins", "valence_top_at": "zone-boundary point k = (0, 0.5, 0)", "conduction_bottom_at": "Γ", "least_direct_gap_eV": 4.51, "least_direct_gap_at": "Γ", "sizes_of_the_largest_moments_within_atomic_spheres_μB": {"Co": 2.52}}, "ground_state": {"method": "r²SCAN+U", "program": "dft", "energy_above_hull_meV_per_atom": 0, "band_gap_eV": 3.55, "magnetic_order": "ferromagnetic", "kind_of_order_is_decided_in_this_method": false}, "notes_on_the_results": {"notes": ["The valence top is in the minority spin, and the conduction bottom in the other.", "The remaining notes are on the crystal's structure and ground state.", "The magnetic order is undecided, since the lowest states are too close to rank with confidence.", "The gap depends on the order: in r²SCAN+U and on the same k-points, another state, with opposed spins and no net moment, has a gap that is 0.08 eV wider."]}, "run_times": {"this_property": ["HSE06 single point with band energies (14 atoms, 36 k-points, bands at 6 k-points, spin-polarised): 39 s on 16 vCPUs (AMD EPYC)."]}}